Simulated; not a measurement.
{"formula": "SrRhPdBi2", "space_group": "P2_1/m", "property": "relaxed structure and formation energy", "method": {"name": "r²SCAN+rVV10", "program": "dft"}, "notes": ["A learned potential took the relaxation's first steps, and DFT finished it. No distortion of lower symmetry was looked for, except any that an order of spins or orbitals brings, so the crystal may be unstable against one.", "The values with spin–orbit coupling rest on a further run, with no atom moved. All the others leave it out. In our tests on four compounds of Pb, formation energies lay 0.12 eV per atom below measured enthalpies on average without the coupling, and 0.03 below with it.", "The hull is built from a list of measured and predicted phases of these elements, in the same method. Most of those were relaxed by a learned potential and then loosely by DFT, which in a few left the potential's cell as it was.", "In our tests the cohesive energies of 22 transition metals missed by 0.4 eV per atom on average, and a compound carries its elements' errors in proportion.", "Without spin–orbit coupling, which lowers free atoms of Tl, Pb, Bi and Po, the cohesive energy is too high.", "The states at the Fermi level are averaged over about 0.1 eV.", "A label such as Bi1 counts that element's sites, in the structure's order.", "Our list of phases has no other structure of this formula, so none was compared."], "values": {"formation_energy_eV_per_atom": -0.554, "energy_above_hull_meV_per_atom": 27, "cohesive_energy_eV_per_atom": 4.02, "band_gap_eV": 0.0, "states_at_fermi_level_per_eV_per_atom": 0.49, "unenhanced_sommerfeld_coefficient_mJ_per_K2_per_mol_of_atoms": 1.16, "density_g_per_cm3": 9.66, "volume_Å3_per_atom": 24.57, "magnetic_order": "none", "formation_energy_with_spin_orbit_eV_per_atom": -0.51, "band_gap_with_spin_orbit_eV": 0.0, "states_at_fermi_level_with_spin_orbit_per_eV_per_atom": 0.47, "dimensions_of_bonding": 3, "is_polar": false, "nearest_neighbours_Å": {"Rh–Bi": 2.69, "Pd–Bi": 2.71, "Sr–Rh": 3.23}, "neighbours": {"Sr": "4 Rh (1 at 3.23, 2 at 3.49 and 1 at 3.84 Å), 9 Bi at 3.57 to 3.81 Å and 4 Pd (2 at 3.62 and 2 at 3.67 Å)", "Rh": "4 Bi (3 at 2.69 and 1 at 2.76 Å), 2 Rh at 2.99 Å and 4 Sr (1 at 3.23, 2 at 3.49 and 1 at 3.84 Å) [2 more Rh at 3.81 Å]", "Pd": "5 Bi at 2.71 to 2.82 Å and 4 Sr (2 at 3.62 and 2 at 3.67 Å)", "Bi1": "4 Rh (3 at 2.69 and 1 at 2.76 Å), 1 Pd at 2.71 Å and 4 Sr (2 at 3.57 and 2 at 3.69 Å) [1 more Sr at 3.81 Å]", "Bi2": "4 Pd (2 at 2.79, 1 at 2.81 and 1 at 2.82 Å), 4 Bi at 3.38 Å and 4 Sr (2 at 3.65, 1 at 3.72 and 1 at 3.78 Å) [distorted cuboctahedron]"}, "lowest_mixture_of_other_formulas": [{"formula": "SrPdBi", "space_group": "Pnma", "share_of_atoms": 0.6, "formation_energy_eV_per_atom": -0.833, "structure_is_by_analogy": true}, {"formula": "RhBi", "space_group": "P6_3/mmc", "share_of_atoms": 0.4, "formation_energy_eV_per_atom": -0.202, "structure_is_from": "the Materials Project"}], "energy_above_that_mixture_meV_per_atom": 27}, "structure": {"cell": {"a": 4.847, "b": 4.697, "c": 10.801, "beta": 92.15}, "sites": [["Sr", "2e", 0.2371, 0.25, 0.2377], ["Rh", "2e", 0.8091, 0.25, 1.0014], ["Pd", "2e", 0.26, 0.25, 0.6358], ["Bi", "2e", 0.2913, 0.25, 0.8866], ["Bi", "2e", 0.7503, 0.25, 0.5031]], "relaxed_in": "r²SCAN+rVV10", "before_relaxation": {"source": "a calculated one, made by putting other elements into a structure from the Materials Project or the Crystallography Open Database and relaxing it with the learned potential PET-OMat", "space_group": "P2_1/m", "cell": {"a": 4.97, "b": 4.732, "c": 10.887, "beta": 92.86}, "sites": [["Sr", "2e", 0.2305, 0.25, 0.2384], ["Rh", "2e", 0.8202, 0.25, 0.9999], ["Pd", "2e", 0.2673, 0.25, 0.637], ["Bi", "2e", 0.3006, 0.25, 0.89], ["Bi", "2e", 0.7521, 0.25, 0.5049]]}}, "notes_on_the_results": {"notes": ["The formation energy is relative to fcc Sr (ferromagnetic in r²SCAN+rVV10, unlike the real metal; the moments lower that metal by about 8 meV per Sr atom), fcc Rh, fcc Pd (ferromagnetic in r²SCAN+rVV10, unlike the real metal; the moments lower that metal by about 10 meV per Pd atom) and rhombohedral Bi.", "No lower state came from starting with parallel or opposed spins."], "on_the_method": {"known_error": "On compounds with a large volume per atom in our tests, it missed measured formation enthalpies by 0.06 eV per atom and volumes by 1.7% on average. Its competing phases and elements may have used any of our builds. Put on one zero, their energies agreed within 0.13 meV per atom in nine of ten, but about one magnetic run in fifty ended in another state."}}, "run_times": {"relaxation_and_ground_state": ["The learned potential PET-MAD, first guess at the structure, which DFT may not use (10 atoms): 13 s on 4 vCPUs (AMD EPYC).", "r²SCAN+rVV10 single point, 3 runs (10 atoms): from 14 s (128 k-points, light settings) to 18 s (40 k-points, spin-polarised) on 4 vCPUs (AMD EPYC), summing to 46 s.", "r²SCAN+rVV10 single point, 9 runs: from 8 s (10 atoms, 128 k-points, spin-polarised, light settings) to 32 s (20 atoms, 64 k-points, spin-polarised, light settings) on 16 vCPUs (AMD EPYC), summing to 2.6 min.", "r²SCAN+rVV10 relaxation, 2 runs (10 atoms): 18 s (168 k-points, 7 steps) and 21 s (360 k-points, 5 steps) on 16 vCPUs (AMD EPYC).", "r²SCAN+rVV10 single point with band energies (10 atoms, 196 k-points, bands at 265 k-points): 14 s on 16 vCPUs (AMD EPYC).", "r²SCAN+rVV10 single point with density of states (10 atoms, 72 k-points, 576-point k-mesh for the density of states): 16 s on 16 vCPUs (AMD EPYC).", "r²SCAN+rVV10+SOC single point with density of states (10 atoms, 72 k-points, 576-point k-mesh for the density of states): 45 s on 16 vCPUs (AMD EPYC).", "Together these used 75 vCPU-minutes."]}}